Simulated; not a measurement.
{"step": "SiFCH3* → SiCH3* + F*", "face": "MnP-type RhSi(011)", "about": "Part of a network of reactions for the thermal atomic layer deposition of RhSi on itself. The slab was cut from the crystal at rev-vdW-DF2's lattice (a = 5.570, b = 3.107, c = 6.393 Å), and is 7.0 Å thick, with its lowest 50% of atoms held and Si outermost. In rev-vdW-DF2 it had the lowest surface energy of 38 endings of 9 low-index faces that aren't polar, each in its smallest cell, at chemical potentials midway between those of the film's equilibria with its two neighbouring solids. In rev-vdW-DF2's tests of this slab with Cl, CO and an adatom, a finer k-mesh than the energies' moved an energy of adsorption by up to 0.02 eV (1.2%), and more held layers by 0.05 eV (3.8%), where the percentages are of those energies' mean size. The film is taken to be this form of the crystal, though it may grow in another, or be amorphous.", "method": "Plane-wave PAW DFT in our DFT code. rev-vdW-DF2 made the structures and vibrations, from starts that learned potentials proposed, and r²SCAN+rVV10, optB88-vdW and RPBE are single points on those structures. optB88-vdW is close kin to rev-vdW-DF2, so their agreement shows little, and RPBE has no dispersion, so it binds large fragments too weakly. A star marks what is adsorbed. Each fragment is alone in its cell on a clean face, where a film that grows is crowded and rough. Energies are electronic, with no zero-point energy unless they say so. The slab is Rh48Si48, with its lowest 48 atoms held, in a cell of 1.58 nm² by 25 Å, with a dipole correction. Its k-mesh is 2×2 shifted for structures and 2×2 shifted for energies, which are extrapolated from a Gaussian smearing of 0.2 eV. Each energy had a search for lower electronic states. rev-vdW-DF2's also tested for a magnet, and the other methods have spin only where it found one. Wavenumbers are with the slab held still, so by the reduced mass the stretch of a bond to one of its atoms is too low, by up to about half where that atom is much the lighter. Reactants and products are each at their lowest found, and apart, from runs that aren't among those timed here. Atoms count as bonded within 1.22 times the sum of their covalent radii plus 0.1 Å, and hollows of different stacking aren't told apart.", "search": "The learned potential PET-MAD began 18 scans and 40 guesses with the bonds half made, and refined the lowest, which it also tried at 24 other places. Another learned potential climbed from 32 copies of the lowest tops. DFT tried 4 of the lowest paths, and a lower one may exist. Moves between sites and conformers are taken to be faster than the step. One calculator jumped between all these structures, which is the likely cause of any warning on its trajectory's energy.", "known_errors": ["Against 15 barriers of small molecules on Ru, Rh, Ir and NiAl, derived from measurements (three are those of functionals that match molecular beams, one of them RPBE), the mean absolute error was 0.41 eV (46% of the mean size) in rev-vdW-DF2, 0.50 (55%) in r²SCAN+rVV10, 0.35 (39%) in optB88-vdW and 0.16 (18%) in RPBE. On average rev-vdW-DF2 put the 7 from the gas 0.56 eV (77%) too low, the 5 splittings on the surface 0.29 eV (31%) too low and the 3 recombinations 0.28 eV (22%) too high. In rev-vdW-DF2, 29 differences between them of over 0.2 eV (0.87 on average) were 58% off, and 86% had the right sign. So rev-vdW-DF2 missed our pass mark (0.2 eV and 25%, with differences under 50% off and 85% right in sign). RPBE met it. Trends between faces are barely tested. No measured case had a halogen, a precursor or a large ligand, or was on Mo or a silicide.", "A random 162 steps were searched again on PET-MAD alone, about three times as hard and from another seed. In rev-vdW-DF2 its top was over 0.1 eV lower (about 14% of a typical barrier) in 24, and that much higher in 11. Only 10 of the lower ones were converged saddles that lead to the products, and those were at most 0.5 eV lower.", "As a test of the program alone, VASP made r²SCAN+rVV10 single points on the same structures for 1099 steps of smaller fragments without spin. Its barriers differed from our DFT code's by a mean 0.004 eV (0.6% of their mean size), and by at most 0.03."], "outcome": "The top is a saddle that was converged on DFT's forces, with a negative curvature along its mode. DFT relaxations from its two sides gave the structures before and after it. Those could stop at 0.05 eV/Å, so either may be a shelf and no true minimum.", "top_above_the_reactants_eV": {"rev-vdW-DF2": 0.38, "r²SCAN+rVV10": 0.43, "optB88-vdW": 0.39, "RPBE": 0.37, "range": "0.06 eV, 15% of their mean size (0.05 eV without RPBE)"}, "reaction_energy_eV": {"rev-vdW-DF2": 0.01, "r²SCAN+rVV10": 0.02, "optB88-vdW": 0.03, "RPBE": -0.21, "range": "0.24 eV, of values near zero (0.02 eV without RPBE)", "signs": "too near zero to tell"}, "rates": {"about": "By transition-state theory, at kT/h over the highest in free energy of the top and the two sides, with no tunnelling, diffusion or count of equivalent paths. Where two fragments meet, a constant is per site, and is to be multiplied by both coverages. The adsorbate's atoms vibrate harmonically on a rigid slab, with imaginary modes and those under 50 cm⁻¹ raised to that, which understates the entropy of what is loosely bound.", "°C": [200, 300, 400], "forward": {"rev-vdW-DF2_zero_point_change_to_the_top_eV": -0.03, "rev-vdW-DF2_prefactor_over_the_top_at_300_°C_per_s": "3.1e+12", "log10_rate_constant_per_s": {"rev-vdW-DF2": [8.7, 9.4, 9.9], "r²SCAN+rVV10": [8.2, 8.9, 9.5], "optB88-vdW": [8.6, 9.3, 9.8], "RPBE": [8.8, 9.5, 10.0], "range": [0.6, 0.6, 0.5], "range_without_RPBE": [0.5, 0.5, 0.4]}}, "backward": {"rev-vdW-DF2_zero_point_change_to_the_top_eV": 0.0, "rev-vdW-DF2_prefactor_over_the_top_at_300_°C_per_s": "1.5e+12", "log10_rate_constant_per_s": {"rev-vdW-DF2": [8.3, 9.0, 9.4], "r²SCAN+rVV10": [7.8, 8.6, 9.1], "optB88-vdW": [8.4, 9.0, 9.5], "RPBE": [6.1, 7.2, 7.9], "range": [2.3, 1.8, 1.6], "range_without_RPBE": [0.6, 0.4, 0.4]}}}, "in_rev-vdW-DF2": {"apart": {"SiFCH3*": "Si to 2 Rh", "SiCH3*": "Si to 4 Rh and 2 Si", "F*": "F to 1 Si"}, "along_the_path": {"before": {"eV_against_the_top_on_the_structures_mesh": -0.36, "parting_Si5–F6_Å": 1.63, "bonded": "Si to 2 Rh"}, "top": {"eV_against_the_top_on_the_structures_mesh": 0.0, "parting_Si5–F6_Å": 2.31, "bonded": "Si to 2 Rh; F to 1 Si"}, "after": {"eV_against_the_top_on_the_structures_mesh": -0.45, "parting_Si5–F6_Å": 4.02, "bonded": "Si to 3 Rh and 2 Si; F to 1 Si"}}, "at_the_top": {"bonds_to_the_slab_Å": {"Si5–Rh(s)": [2.28, 2.29], "F6–Si(s)": [1.72]}, "own_bonds_Å": {"C1–H2": 1.1, "C1–H3": 1.1, "C1–H4": 1.1, "C1–Si5": 1.87}, "bader_charge_e": 0.1, "bader_charges_e": {"C1": -0.74, "H2": 0.04, "H3": 0.04, "H4": 0.05, "Si5": 1.58, "F6": -0.87}, "work_function_eV": {"clean": 4.84, "with_it": 4.51}, "d_band_centre_of_the_bonded_atoms_when_clean_eV": -2.06, "largest_move_of_a_slab_atom_Å": 0.2, "wavenumbers_cm-1": "86i 80 109 138 165 183 262 286 476 695 726 745 1211 1377 1391 2934 3016 3040", "structure_Å": "C1 0.00 0.00 2.95; H2 -0.81 -0.17 3.67; H3 0.24 1.08 2.92; H4 0.89 -0.56 3.25; Si5 -0.54 -0.48 1.23; F6 -0.15 -2.69 1.78; Rh(s) 0.55 -0.84 -0.75; Rh(s) -2.07 0.13 -0.35; Si(s) 0.28 -3.13 0.18"}}, "run_times": ["a search for a fragment's poses with the learned potential PET-MAD (102 atoms): 372 s on 16 vCPUs (AMD EPYC).", "a search for a step's saddles with the learned potential PET-MAD (102 atoms): 541 s on 16 vCPUs (Intel Xeon).", "rev-vdW-DF2 search for a saddle and its ends in our DFT code, with the learned potential PET-MAD choosing the steps, 2 runs (102 atoms): 535 to 1,015 s each on 16 vCPUs (AMD EPYC).", "rev-vdW-DF2 relaxation of a slab in our DFT code (96 atoms): 34 s on 16 vCPUs (AMD EPYC).", "rev-vdW-DF2 single point on a slab in our DFT code, with a search for lower electronic states, 3 runs (96 to 102 atoms): 30 to 405 s each on 16 vCPUs (AMD EPYC, Intel Xeon).", "r²SCAN+rVV10 single point on a slab in our DFT code, with a search for lower electronic states, 2 runs (96 to 102 atoms): 138 to 606 s each on 16 vCPUs (AMD EPYC, Intel Xeon).", "optB88-vdW single point on a slab in our DFT code, with a search for lower electronic states, 2 runs (96 to 102 atoms): 26 to 191 s each on 16 vCPUs (AMD EPYC, Intel Xeon).", "RPBE single point on a slab in our DFT code, with a search for lower electronic states, 2 runs (96 to 102 atoms): 19 to 114 s each on 16 vCPUs (AMD EPYC, Intel Xeon).", "searches for saddles and their ends with a learned potential, and not DFT (102 atoms): 19 s on one shared H100.", "rev-vdW-DF2 force constants of an adsorbate by finite differences in our DFT code (102 atoms): 1,809 s on 16 vCPUs (Intel Xeon)."]}